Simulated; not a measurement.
{"formula": "Sc6Te3SeS2", "space_group": "C2/m", "property": "electric field gradients and quadrupole couplings", "method": {"name": "r²SCAN", "program": "dft", "known_error": "In our tests on 74 crystals, 83 quadrupole couplings of various elements lay typically 10% from the measured ones, and within 25% four times in five, though small ones can be far off."}, "notes": ["The gradients are for atoms at rest. Vzz is the tensor's principal value of largest size. A coupling is the size of eQVzz/h, for the isotope's tabulated quadrupole moment Q (Stone, IAEA, INDC(NDS)-0833, 2021). A site's number counts its element's sites in the structure's order.", "Spin–orbit coupling is left out, which can move the gradients at and beside Te. In our tests it moved some heavy elements' by next to nothing, and Bi's in Bi₂Se₃ by over half."], "caution": "Some of these results are doubtful; see the notes after them.", "values": {"sites": {"Sc1": {"Vzz_1e21_V_per_m2": 0.68, "asymmetry": 0.73, "Vzz_axis": "at 88° to its shortest bond (to S)", "isotope": "45Sc", "quadrupole_coupling_size_MHz": 3.64, "highest_NQR_line_MHz": 0.736}, "Sc2": {"Vzz_1e21_V_per_m2": 0.76, "asymmetry": 0.32, "Vzz_axis": "at 85° to its shortest bond (to S)", "isotope": "45Sc", "quadrupole_coupling_size_MHz": 4.03, "highest_NQR_line_MHz": 0.855}, "Te1": {"Vzz_1e21_V_per_m2": 7.19, "asymmetry": 0.92}, "Te2": {"Vzz_1e21_V_per_m2": 7.01, "asymmetry": 0.43}, "Se": {"Vzz_1e21_V_per_m2": -3.83, "asymmetry": 0.08}, "S": {"Vzz_1e21_V_per_m2": -1.14, "asymmetry": 0.07, "isotope": "33S", "quadrupole_coupling_size_MHz": 1.92, "highest_NQR_line_MHz": 0.959}}}, "structure": {"cell": {"a": 6.792, "b": 11.76, "c": 6.929, "beta": 109.02}, "sites": [["Sc", "4i", 0.2149, 0, 0.6999], ["Sc", "8j", 0.2438, 0.3244, 0.7038], ["Te", "2a", 0, 0, 0], ["Te", "4g", 0, 0.3379, 0], ["Se", "2d", 0, 0.5, 0.5], ["S", "4h", 0, 0.1674, 0.5]], "relaxed_in": "r²SCAN", "starting_structure": "a calculated one from the Alexandria database"}, "ground_state": {"method": "r²SCAN", "program": "dft", "energy_above_hull_meV_per_atom": 51, "magnetic_order": "none"}, "notes_on_the_results": {"notes": ["At Te1, Te2, Se and S, a coarser mesh of k-points may change the gradient by up to a quarter, or by 0.04 × 10²¹ V/m² where it is small.", "Where the asymmetry is near 1, Vzz's sign and axis say little."]}, "run_times": {"this_property": ["r²SCAN single point with electric field gradients, 2 runs (12 atoms): 15 s (360 k-points) and 27 s (720 k-points) on 16 vCPUs (AMD EPYC)."]}}